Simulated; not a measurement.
{"formula": "La2Zn2O5", "space_group": "Pnma", "property": "point defect", "of": {"defect": "Al on Zn's site", "site": ["Zn", "4a", 0, 0, 0]}, "method": {"name": "r²SCAN supercell at one k-point, searched from several starting structures in PBEsol, corrected for its size, and set against HSE06's band edges", "program": "VASP 6.6.1, with our DFT code for the band edges and the permittivity, and pydefect 0.10.1 for the correction"}, "notes": ["Charges from +1 to −1 were calculated, in a supercell of 144 atoms whose images lie 11.4 Å apart. There, at one mean-value k-point, away from Γ, VASP relaxed twelve defect structures with PBEsol, and then, with r²SCAN, the best at each charge that the defect held. A relaxation stops, often at its first step in the second functional, once it is predicted to gain under 4 meV more in the first or 8 meV in the second, and that gain is counted. One that runs out of steps may have up to 50 meV left. The size correction (after Kumagai and Oba) uses a static permittivity of 23 to 27 by axis. Of two sites it is on the one that is lowest at a charge of +1, by 0.38 eV in PBEsol. Its other charges were started only there, and on another site its levels may differ.", "The remaining notes are on the crystal's structure and ground state.", "The gap of an oxide of Zn, Cd, In or tetravalent Sn in r²SCAN is often half the real one."], "caution": "Some of these results are doubtful; see the notes after them.", "values": {"host_band_gap_eV": 3.4, "stable_charges": [1, -1], "further_charges_may_be_stable": true, "transition_levels": [{"charges": "+1/-1", "above_valence_band_eV": 2.95, "below_conduction_band_eV": 0.44}], "formation_energy_with_fermi_level_at_valence_band_top_eV": {"+1": -1.55, "-1": 4.36}, "formation_energy_with_fermi_level_in_mid_gap_eV": 0.15, "growth_for_these_energies": {"favours_the_defect": "most", "chemical_potentials_from_elements_at_0_K_eV": {"Al": -3.97, "Zn": 0.0}, "in_equilibrium_with": ["the phases into which the crystal would decompose, in its place", "elemental Zn", "solid La₂O₃ from the Materials Project", "solid ZnO from the Materials Project", "solid LaAlO₃ from the Materials Project"]}}, "structure": {"cell": {"a": 5.545, "b": 15.868, "c": 5.682}, "sites": [["La", "8d", 0.0288, 0.1133, 0.4882], ["Zn", "4a", 0, 0, 0], ["Zn", "4c", 0.0439, 0.25, 0.9487], ["O", "4c", 0.399, 0.25, 0.8775], ["O", "8d", 0.0353, 0.6415, 0.9189], ["O", "8d", 0.2143, 0.5174, 0.2878]], "relaxed_in": "r²SCAN", "starting_structure": "a calculated one from the Alexandria database"}, "ground_state": {"method": "r²SCAN", "program": "our DFT code", "energy_above_hull_meV_per_atom": 52, "magnetic_order": "none"}, "notes_on_the_results": {"notes": ["Aligned by the mean electrostatic potential, HSE06's valence-band top lies 0.85 eV below r²SCAN's, and its conduction-band bottom 0.28 eV above r²SCAN's, whose gap is 2.26 eV with the supercell's settings. Unless it is said below, a deep level stays put while those edges move, so its depth changes by that edge's shift.", "The level (+1/−1) takes more than one electron at once, but there the charge 0 lies 0.03 eV higher with its electron self-trapped (and its self-interaction taken out), so near that a negative U isn't shown.", "At a charge of +1, it has 6 O at 1.87 to 2.09 Å, where Zn had 6 O at 2.01 to 2.30 Å. At a charge of −1, it has 6 O at 1.86 to 1.99 Å, where Zn had 6 O at 2.01 to 2.30 Å.", "These energies put the crystal 52 meV per atom above its competing phases of other formulas, so it is taken as level with them, which narrows the chemical potentials' range or fixes them.", "The following capture's numbers are only for information, and aren't settled, since one of its two states is never stable. At a charge of 0 the defect can capture a hole from the valence-band top, which frees 2.98 eV. The atoms then move, by 5.7 amu^½ Å in mass-weighted distance, and give 1.43 eV to phonons, so the emission peaks at 1.56 eV. Of that relaxation, 0.25 eV is the correction for the cell's size, mostly for the ions' polarisation beyond it. The motion and its forces are only those within the cell. By the forces that set off that motion, the phonons' mean energy is 45 meV, and so the Huang–Rhys factor is 32. That makes the band 0.60 eV wide at half its height in the cold, and 0.71 eV at 300 K. The two states' parabolas cross 0.42 eV up, which is the classical barrier to capture without light. Any error in HSE06's gap passes into these energies. This capture is at the level (+1/0), 2.98 eV above the valence-band top and 0.42 eV below the conduction-band bottom. That isn't among the levels above, since the state at a charge of 0 misses being stable by 0.03 eV where it comes nearest. In that state the electron traps itself. 27% of its orbital is on one Zn, with 28% in all on two O and 6% on one La nearby. The Zn's 4 bonds to O, of 1.94 to 2.02 Å, lengthen by between 0.07 and 0.13 Å. The Zn moves 0.31 Å relative to those neighbours.", "At a charge of −1 the extra electrons spread widely from each of the search's usual starting structures that settled in PBEsol, whose conduction band lies too low. So four distorted starting structures were relaxed again at a k-point where that band lies 0.60 eV higher. The lowest structure that kept those electrons localised was relaxed in r²SCAN at the usual k-point, and kept them there too.", "With the Fermi level at the valence-band top, the formation energy is 1.44 eV at a charge of 0. By these runs that charge is never stable.", "O₂ is taken as no richer than at 1000 K and 1 bar, and all else is at 0 K. With the Fermi level less than 1.55 eV above the valence-band top its energy is below zero, so it would form until it had pushed the Fermi level back. No growth is in equilibrium with so unstable a crystal. Its own atoms' chemical potentials are on average 0.05 eV higher than those that are used, and one element's may be many times that, which would shift the formation energies, but not the levels.", "Only the nearest neighbours are listed, so longer bonds may be left out. HSE06 often makes so wide a gap too narrow, by a few tenths of an eV or, in the widest, by over 2 eV, so levels may lie further from one edge or both than is given, and one just inside the true gap may be missed. The edges' error also passes into the formation energies of charged states, and of those with a shallow or localised carrier."], "on_the_method": {"known_error": "Twenty donors' levels were 0.15 eV from measured ones on average, but the seven deeper than 0.1 eV were 0.4 off and the worst 1.4; formation energies were 0.5 eV off for Schottky and Frenkel pairs, nearly all in halides, and a like calculation of neutral oxygen vacancies was 0.8 eV off."}}, "run_times": {"this_property": ["Our DFT code, r²SCAN single point (36 atoms, 18 k-points): 64 s on 4 vCPUs (AMD EPYC 7R43).", "Our DFT code, HSE06 single point (36 atoms, 18 k-points): 6.5 min on 16 vCPUs (AMD EPYC).", "Our DFT code, r²SCAN single point with band energies (36 atoms, 36 k-points, bands at 4 k-points): 33 s on 4 vCPUs (Intel Xeon 6975P-C).", "Our DFT code, r²SCAN DFPT Γ-point phonons, permittivity and Born charges with their ground state (36 atoms, 32 k-points, further k-points of its own for the field's response): 10 s on one H100 GPU.", "pydefect, finite-size charge corrections, 16 runs: 2 to 7 s each on 4 vCPUs, summing to 67 s.", "Its runs, timed or not, include those on the perfect crystal, and any on an element, but not those behind its hull of competing phases."]}}